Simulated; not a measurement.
{"formula": "C17H16N2O", "space_group": "P1", "property": "orbital make-up of the electronic states", "method": {"name": "r²SCAN+rVV10, with Löwdin's projections of the states", "program": "our DFT code", "known_error": "In our tests on 61 crystals, our DFT code and VASP agreed within 0.05 eV on a centre and 1 point on a share nine times in ten, but another choice of orbitals often changes a share by 10 to 60% of itself, and typically moves a centre by 0.1 eV, or by 0.3 for an early metal's d and 0.7 for a metal's p."}, "notes": ["Our DFT code projects the states on free atoms' orbitals, made orthogonal by Löwdin's method, and our own script averages over energy, so counts and shares are approximate.", "A shell's centre is the mean energy of the middle 80% of its filled states, over all its element's atoms, and its marks are the means around their 10% and 90% points. Its count includes its share of the bonds, so a formally empty shell has one too.", "What a shell has below the lowest energy that is counted, as in the 2s bands of N, O and F, is left out, so its count can be short.", "Energies are from the valence-band top, and states are counted down to −12 eV. A shell may have gaps between its marks, so its centre is a mean and needn't be a level. Weight in a distant band can pull a mark far out, and the centre too.", "The shares of the highest filled and the lowest empty state are means over any states that are degenerate with them. Those within 0.3 eV can differ, since a flatter band nearby can outweigh that state.", "The rest of the states lies in shells that aren't named, such as most elements' outer s, or in no orbital, as between the atoms.", "The remaining notes are on the crystal's structure and ground state.", "In a crystal of molecules, the gap in r²SCAN+rVV10 was typically 35 to 45% narrower than by G₀W₀ in our tests."], "structure": {"cell": {"a": 4.947, "b": 5.539, "c": 11.633, "alpha": 84.39, "beta": 79.86, "gamma": 88.45}, "sites": [["C", "1a", 0, 0, 0], ["C", "1a", 0.014, 0.0221, 0.4619], ["C", "1a", 0.0214, 0.2329, 0.8115], ["C", "1a", 0.1747, 0.1659, 0.0302], ["C", "1a", 0.1951, 0.4002, 0.8426], ["C", "1a", 0.2326, 0.0613, 0.3528], ["C", "1a", 0.2721, 0.3654, 0.9522], ["C", "1a", 0.2968, 0.1649, 0.1404], ["C", "1a", 0.3843, 0.4322, 0.1368], ["C", "1a", 0.4402, 0.8651, 0.3462], ["C", "1a", 0.4586, 0.5141, 0.0057], ["C", "1a", 0.5822, 0.9619, 0.6515], ["C", "1a", 0.6039, 0.176, 0.5772], ["C", "1a", 0.7787, 0.7801, 0.6316], ["C", "1a", 0.8195, 0.2067, 0.4832], ["C", "1a", 0.9241, 0.0352, 0.8896], ["C", "1a", 0.9943, 0.8097, 0.5369], ["H", "1a", 0.0089, 0.9382, 0.2402], ["H", "1a", 0.0237, 0.4539, 0.2325], ["H", "1a", 0.1456, 0.6657, 0.5211], ["H", "1a", 0.2672, 0.5558, 0.7818], ["H", "1a", 0.3444, 0.2282, 0.3571], ["H", "1a", 0.4294, 0.7095, 0.9886], ["H", "1a", 0.483, 0.0489, 0.1319], ["H", "1a", 0.4139, 0.9406, 0.7251], ["H", "1a", 0.4529, 0.3201, 0.5929], ["H", "1a", 0.5557, 0.4521, 0.1831], ["H", "1a", 0.6745, 0.4706, 0.9734], ["H", "1a", 0.7642, 0.6138, 0.6898], ["H", "1a", 0.7895, 0.9073, 0.8639], ["H", "1a", 0.8331, 0.3734, 0.4254], ["H", "1a", 0.9294, 0.8424, 0.0596], ["H", "1a", 0.9616, 0.2543, 0.7257], ["O", "1a", 0.1551, 0.5703, 0.1876], ["N", "1a", 0.1041, 0.0948, 0.2479], ["N", "1a", 0.6032, 0.7118, 0.337]], "relaxed_in": "r²SCAN+rVV10", "starting_structure": "a measured one from the Crystallography Open Database"}, "values": {"filled_shells": {"C 2p": {"electrons_per_atom": 2.8, "centre_eV": -4.44, "lower_mark_eV": -9.0, "upper_mark_eV": -0.8}, "H 1s": {"electrons_per_atom": 0.7, "centre_eV": -5.43, "lower_mark_eV": -9.5, "upper_mark_eV": -2.2}, "O 2p": {"electrons_per_atom": 4.8, "centre_eV": -3.44, "lower_mark_eV": -8.1, "upper_mark_eV": -0.7}, "N 2p": {"electrons_per_atom": 3.7, "centre_eV": -3.65, "lower_mark_eV": -7.8, "upper_mark_eV": -0.7}}, "shares_within_0.3_eV_of_the_valence_band_top_percent": {"C 2p": 70, "N 2p": 17, "H 1s": 9, "O 2p": 1, "the rest": 3}, "shares_within_0.3_eV_of_the_conduction_band_bottom_percent": {"C 2p": 85, "N 2p": 3, "H 1s": 3, "the rest": 8}, "shares_of_the_highest_filled_state_percent": {"C 2p": 74, "N 2p": 13, "H 1s": 10, "O 2p": 1, "the rest": 2}, "shares_of_the_lowest_empty_state_percent": {"C 2p": 87, "N 2p": 3, "H 1s": 1, "the rest": 9}}, "ground_state": {"method": "r²SCAN+rVV10", "program": "our DFT code", "energy_above_hull_meV_per_atom": 194, "magnetic_order": "none"}, "notes_on_the_results": {"notes": ["The remaining notes are on the crystal's structure and ground state.", "Its volume ends 7% smaller than in the measured structure from which it began. The calculation leaves out thermal and zero-point expansion."]}, "run_times": {"this_property": ["Our DFT code, r²SCAN+rVV10 single point with density of states (36 atoms, 75 k-points, 600-point k-mesh for the density of states): 1.9 min on 16 vCPUs (AMD EPYC)."]}}